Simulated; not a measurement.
{"formula": "BiSnO2F", "space_group": "P2_1/m", "property": "effective masses", "method": {"name": "r²SCAN without spin–orbit coupling or phonons, as the bare bands' conductivity masses, averaged over each edge's carriers at 300 K", "program": "The DFT code and BoltzTraP2 26.3.1", "known_error": "Without spin–orbit coupling, masses in compounds of Tl, Pb, Bi, Po or At can be far off, and in our tests on two lead chalcogenides were about four times the measured ones or more."}, "notes": ["A carrier's mass is the harmonic mean over directions.", "The distance to the next band is the least at one k-point, among the states within 0.1 eV of the edge.", "Spin–orbit coupling on its heavy atoms can change the masses markedly.", "Coordinates of k are in the reciprocal axes of the conventional cell.", "The remaining notes are on the crystal's structure and ground state.", "With spin–orbit coupling a gap in r²SCAN is usually too narrow, so it needn't be nearer the real one than the gap without."], "caution": "The crystal's structure or ground state is in some doubt; see the notes after the results.", "structure": {"cell": {"a": 5.821, "b": 3.78, "c": 10.124, "beta": 130.1}, "sites": [["Bi", "2e", 0.1598, 0.25, 0.3802], ["Sn", "2e", 0.6696, 0.25, 0.8677], ["O", "2e", 0.1197, 0.25, 0.1202], ["O", "2e", 0.6187, 0.25, 0.6297], ["F", "2e", 0.81, 0.25, 0.4586]], "relaxed_in": "r²SCAN", "starting_structure": "a calculated one from the Alexandria database"}, "values": {"electron_mass_mₑ": 0.68, "electron_masses_by_direction_mₑ": {"at 10° from the normal to the bc plane": 0.49, "along b": 0.7, "at 10° from c": 1.0}, "electron_density_of_states_mass_mₑ": 1.1, "effective_density_of_conduction_states_at_300_K_per_cm3": 2.8e+19, "conduction_bottom_at": "near k = (0.33, 0, −0.46)", "distance_to_the_next_conduction_band_eV": 0.84, "hole_mass_mₑ": 1.4, "hole_masses_by_direction_mₑ": {"at 2° from a": 0.79, "at 2° from the normal to the ab plane": 1.6, "along b": 3.5}, "hole_density_of_states_mass_mₑ": 1.6, "effective_density_of_valence_states_at_300_K_per_cm3": 4.9e+19, "valence_top_at": "zone-boundary point k = (0, 0, 0.5)", "distance_to_the_next_valence_band_eV": 1.33}, "ground_state": {"method": "r²SCAN", "program": "dft", "energy_above_hull_meV_per_atom": 152, "magnetic_order": "none"}, "notes_on_the_results": {"notes": ["The remaining notes are on the crystal's structure and ground state.", "The crystal's relaxation moved far from the starting structure.", "Without spin–orbit coupling, a wide gap in r²SCAN of an oxide of Bi is typically within about 10% of the measured edge of absorption."]}, "run_times": {"this_property": ["r²SCAN single point with band energies, 2 runs (10 atoms, 60 k-points): 8 s (bands at 1 k-point) and 15 s (bands at 88 k-points) on 4 vCPUs (AMD EPYC).", "r²SCAN single point with band energies, 4 runs (10 atoms, 60 k-points): from 8 s (bands at 283 k-points) to 11 s (bands at 250 k-points) on 16 vCPUs (AMD EPYC), summing to 37 s.", "BoltzTraP2, band interpolation and Boltzmann transport (10 atoms, 2 bands, 581 irreducible k-points): 6 s on 4 vCPUs (AMD EPYC).", "Together these used 12 vCPU-minutes."]}}